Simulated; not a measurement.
{"formula": "CuGeO3", "space_group": "R-3", "property": "infrared spectrum", "method": {"name": "r²SCAN, from the harmonic vibrations at Γ and the Born charges, with those charges from Berry phases, and with the electronic permittivity in HSE06", "program": "dft", "known_error": "In our tests of r²SCAN on 200 measured infrared and Raman lines of 41 crystals, half of the frequencies were within 1.6% and nine in ten within 7%, soft ones worst, but no intensity was compared with a measurement; none of those tests was on a magnet."}, "notes": ["In our tests HSE06's electronic permittivity was 5% below the measured one in MnO, and 7 to 25% below PBEsol+U's in four oxides.", "By symmetry, the optical modes are 15Ag + 15Eg, seen in Raman spectra alone; and 14Au + 14Eu, seen in infrared spectra alone.", "Only a few kinds of bond are examined in naming a mode's motion, so it may also stretch others.", "The lines are at their harmonic, transverse frequencies. Stability away from Γ wasn't calculated. Intensities are areas, averaged over directions and for a mole of the formula as it's written. A relative one has the largest as 100, and is null where symmetry forbids the line. Brackets give the direction of the field that is absorbed. Only the main shares of the kinetic energy are given.", "The remaining notes are on the crystal's structure and ground state.", "r²SCAN can choose the wrong magnetic order, or give one to a crystal that really has none."], "caution": "Some of these results are doubtful; see the notes after them.", "values": {"infrared_active_lines": 28, "strongest_line_cm-1": 735, "its_intensity_km_per_mol": 464, "total_intensity_km_per_mol": 2542, "highest_polar_longitudinal_frequency_cm-1": 881, "lines": [{"frequency_cm-1": 68, "symmetry": "Ag", "relative_intensity": null, "raman_active": true, "kinetic_energy": "Ge 49%, O 37%"}, {"frequency_cm-1": 73, "symmetry": "Au (∥ c)", "relative_intensity": 0, "raman_active": false, "kinetic_energy": "Cu 53%, O 33%"}, {"frequency_cm-1": 75, "symmetry": "Eg", "relative_intensity": null, "raman_active": true, "kinetic_energy": "O 48%, Ge 41%"}, {"frequency_cm-1": 102, "symmetry": "Eu (⊥ c)", "relative_intensity": 0, "raman_active": false, "kinetic_energy": "Cu 51%, O 33%, Ge 16%"}, {"frequency_cm-1": 118, "symmetry": "Ag", "relative_intensity": null, "raman_active": true, "kinetic_energy": "Cu 93%"}, {"frequency_cm-1": 122, "symmetry": "Au (∥ c)", "relative_intensity": 0, "raman_active": false, "kinetic_energy": "O 48%, Cu 27%, Ge 24%"}, {"frequency_cm-1": 130, "symmetry": "Eg", "relative_intensity": null, "raman_active": true, "kinetic_energy": "Cu 81%"}, {"frequency_cm-1": 141, "symmetry": "Au (∥ c)", "relative_intensity": 0, "raman_active": false, "kinetic_energy": "O 48%, Cu 32%, Ge 20%"}, {"frequency_cm-1": 143, "symmetry": "Eu (⊥ c)", "relative_intensity": 0, "raman_active": false, "kinetic_energy": "Ge 48%, Cu 29%, O 24%"}, {"frequency_cm-1": 145, "symmetry": "Ag", "relative_intensity": null, "raman_active": true, "kinetic_energy": "Ge 53%, O 32%, Cu 15%"}, {"frequency_cm-1": 159, "symmetry": "Eg", "relative_intensity": null, "raman_active": true, "kinetic_energy": "O 45%, Ge 42%"}, {"frequency_cm-1": 162, "symmetry": "Eu (⊥ c)", "relative_intensity": 2, "raman_active": false, "kinetic_energy": "Cu 58%, Ge 23%, O 19%"}, {"frequency_cm-1": 165, "symmetry": "Eg", "relative_intensity": null, "raman_active": true, "kinetic_energy": "O 78%"}, {"frequency_cm-1": 175, "symmetry": "Ag", "relative_intensity": null, "raman_active": true, "kinetic_energy": "O 47%, Cu 41%"}, {"frequency_cm-1": 180, "symmetry": "Ag", "relative_intensity": null, "raman_active": true, "kinetic_energy": "O 60%, Ge 33%"}, {"frequency_cm-1": 190, "symmetry": "Eg", "relative_intensity": null, "raman_active": true, "kinetic_energy": "Cu 46%, O 38%, Ge 16%"}, {"frequency_cm-1": 193, "symmetry": "Au (∥ c)", "relative_intensity": 1, "raman_active": false, "kinetic_energy": "O 51%, Cu 27%, Ge 22%"}, {"frequency_cm-1": 199, "symmetry": "Eu (⊥ c)", "relative_intensity": 4, "raman_active": false, "kinetic_energy": "O 56%, Ge 29%"}, {"frequency_cm-1": 216, "symmetry": "Ag", "relative_intensity": null, "raman_active": true, "kinetic_energy": "Ge 38%, O 35%, Cu 26%"}, {"frequency_cm-1": 219, "symmetry": "Au (∥ c)", "relative_intensity": 0, "raman_active": false, "kinetic_energy": "O 73%, Cu 27%"}, {"frequency_cm-1": 229, "symmetry": "Eg", "relative_intensity": null, "raman_active": true, "kinetic_energy": "O 50%, Cu 26%, Ge 24%"}, {"frequency_cm-1": 237, "symmetry": "Eu (⊥ c)", "relative_intensity": 4, "raman_active": false, "kinetic_energy": "O 73%, Cu 22%"}, {"frequency_cm-1": 252, "symmetry": "Au (∥ c)", "relative_intensity": 1, "raman_active": false, "kinetic_energy": "O 39%, Ge 31%, Cu 29%"}, {"frequency_cm-1": 279, "symmetry": "Ag", "relative_intensity": null, "raman_active": true, "kinetic_energy": "O 61%, Cu 21%, Ge 19%"}, {"frequency_cm-1": 280, "symmetry": "Eg", "relative_intensity": null, "raman_active": true, "kinetic_energy": "Cu 53%, O 33%"}, {"frequency_cm-1": 291, "symmetry": "Eu (⊥ c)", "relative_intensity": 2, "raman_active": false, "kinetic_energy": "Ge 47%, O 33%, Cu 20%"}, {"frequency_cm-1": 303, "symmetry": "Eu (⊥ c)", "relative_intensity": 26, "raman_active": false, "kinetic_energy": "O 68%, Ge 20%"}, {"frequency_cm-1": 312, "symmetry": "Au (∥ c)", "relative_intensity": 2, "raman_active": false, "kinetic_energy": "O 50%, Ge 31%, Cu 19%"}, {"frequency_cm-1": 320, "symmetry": "Eg", "relative_intensity": null, "raman_active": true, "kinetic_energy": "Ge 65%, Cu 19%, O 15%"}, {"frequency_cm-1": 330, "symmetry": "Ag", "relative_intensity": null, "raman_active": true, "kinetic_energy": "O 62%, Cu 23%"}, {"frequency_cm-1": 350, "symmetry": "Eu (⊥ c)", "relative_intensity": 14, "raman_active": false, "kinetic_energy": "O 53%, Cu 36%"}, {"frequency_cm-1": 358, "symmetry": "Au (∥ c)", "relative_intensity": 0, "raman_active": false, "kinetic_energy": "Ge 53%, O 24%, Cu 23%"}, {"frequency_cm-1": 367, "symmetry": "Ag", "relative_intensity": null, "raman_active": true, "kinetic_energy": "Cu 44%, O 36%, Ge 19%"}, {"frequency_cm-1": 369, "symmetry": "Eg", "relative_intensity": null, "raman_active": true, "kinetic_energy": "O 62%, Cu 26%"}, {"frequency_cm-1": 427, "symmetry": "Ag", "relative_intensity": null, "raman_active": true, "kinetic_energy": "O 93%"}, {"frequency_cm-1": 498, "symmetry": "Eg", "relative_intensity": null, "raman_active": true, "kinetic_energy": "O 93%"}, {"frequency_cm-1": 506, "symmetry": "Au (∥ c)", "relative_intensity": 16, "raman_active": false, "kinetic_energy": "O 86%"}, {"frequency_cm-1": 522, "symmetry": "Eu (⊥ c)", "relative_intensity": 7, "raman_active": false, "kinetic_energy": "O 80%"}, {"frequency_cm-1": 538, "symmetry": "Ag", "relative_intensity": null, "raman_active": true, "kinetic_energy": "O 79%, Ge 21%"}, {"frequency_cm-1": 548, "symmetry": "Eu (⊥ c)", "relative_intensity": 86, "raman_active": false, "kinetic_energy": "O 82%"}, {"frequency_cm-1": 555, "symmetry": "Eg", "relative_intensity": null, "raman_active": true, "kinetic_energy": "O 79%"}, {"frequency_cm-1": 570, "symmetry": "Ag", "relative_intensity": null, "raman_active": true, "kinetic_energy": "O 88%"}, {"frequency_cm-1": 574, "symmetry": "Eu (⊥ c)", "relative_intensity": 0, "raman_active": false, "kinetic_energy": "O 87%"}, {"frequency_cm-1": 575, "symmetry": "Au (∥ c)", "relative_intensity": 32, "raman_active": false, "kinetic_energy": "O 80%, Cu 16%"}, {"frequency_cm-1": 591, "symmetry": "Eg", "relative_intensity": null, "raman_active": true, "kinetic_energy": "O 77%, Ge 18%"}, {"frequency_cm-1": 594, "symmetry": "Au (∥ c)", "relative_intensity": 30, "raman_active": false, "kinetic_energy": "O 72%, Ge 28%", "motion": "stretches Ge–O"}, {"frequency_cm-1": 727, "symmetry": "Au (∥ c)", "relative_intensity": 0, "raman_active": false, "kinetic_energy": "O 90%", "motion": "stretches Ge–O"}, {"frequency_cm-1": 735, "symmetry": "Eu (⊥ c)", "relative_intensity": 100, "raman_active": false, "kinetic_energy": "O 85%", "motion": "stretches Ge–O"}, {"frequency_cm-1": 741, "symmetry": "Ag", "relative_intensity": null, "raman_active": true, "kinetic_energy": "O 85%", "motion": "stretches Ge–O"}, {"frequency_cm-1": 744, "symmetry": "Eg", "relative_intensity": null, "raman_active": true, "kinetic_energy": "O 88%", "motion": "stretches Ge–O"}, {"frequency_cm-1": 763, "symmetry": "Au (∥ c)", "relative_intensity": 86, "raman_active": false, "kinetic_energy": "O 86%", "motion": "stretches Ge–O"}, {"frequency_cm-1": 773, "symmetry": "Eu (⊥ c)", "relative_intensity": 80, "raman_active": false, "kinetic_energy": "O 89%", "motion": "stretches Ge–O"}, {"frequency_cm-1": 794, "symmetry": "Ag", "relative_intensity": null, "raman_active": true, "kinetic_energy": "O 89%", "motion": "stretches Ge–O"}, {"frequency_cm-1": 831, "symmetry": "Eg", "relative_intensity": null, "raman_active": true, "kinetic_energy": "O 89%", "motion": "stretches Ge–O"}, {"frequency_cm-1": 842, "symmetry": "Eu (⊥ c)", "relative_intensity": 52, "raman_active": false, "kinetic_energy": "O 91%", "motion": "stretches Ge–O"}, {"frequency_cm-1": 852, "symmetry": "Ag", "relative_intensity": null, "raman_active": true, "kinetic_energy": "O 91%", "motion": "stretches Ge–O"}, {"frequency_cm-1": 867, "symmetry": "Eg", "relative_intensity": null, "raman_active": true, "kinetic_energy": "O 95%", "motion": "stretches Ge–O"}, {"frequency_cm-1": 869, "symmetry": "Au (∥ c)", "relative_intensity": 0, "raman_active": false, "kinetic_energy": "O 95%", "motion": "stretches Ge–O"}]}, "structure": {"cell": {"a": 14.896, "c": 7.981}, "sites": [["Cu", "18f", 0.0098, 0.4101, 0.4479], ["Ge", "18f", 0.0412, 0.8207, 0.5356], ["O", "18f", 0.0104, 0.7073, 0.4226], ["O", "18f", 0.0469, 0.5474, 0.3734], ["O", "18f", 0.0732, 0.1826, 0.4002]], "relaxed_in": "r²SCAN", "starting_structure": "a calculated one from the Materials Cloud three-dimensional crystals database, as copied in the data set Massive Atomic Diversity"}, "ground_state": {"method": "r²SCAN", "program": "dft", "energy_above_hull_meV_per_atom": 53, "magnetic_order": "antiferromagnetic"}, "notes_on_the_results": {"notes": ["The second strongest line, at 548 cm⁻¹, is 86% as strong as the strongest, so a small error could make them change places.", "The Born charges, as means over directions and each element's atoms, are 1.67 for Cu, 3.38 for Ge and −1.68 for O. A line's dipole needn't follow from the mean Born charges, since their principal values run from 0.41 to 2.36 for Cu, from 2.80 to 4.11 for Ge and from −3.13 to −0.59 for O.", "The remaining notes are on the crystal's structure and ground state.", "Another structure of this formula, a measured one (COD 1539510) in space group Pmma, lies 17 meV per atom below the crystal.", "Without a U, the gap in r²SCAN of a compound with moments on an open d shell can be several times too narrow."]}, "run_times": {"this_property": ["r²SCAN finite-difference Γ-point phonons with their ground state (60 atoms, 3×3×3 k-mesh, spin-polarised): 5.1 h on 16 vCPUs (AMD EPYC).", "r²SCAN single point with Berry-phase polarisation, 31 runs (60 atoms, 3×3×3 k-mesh, spin-polarised): 6.9 to 39 min each on 16 vCPUs (AMD EPYC), summing to 11 h.", "HSE06 single point (60 atoms, 2×2×2 k-mesh, spin-polarised): 2.1 min on 16 vCPUs (AMD EPYC).", "HSE06 DFPT permittivity and Born charges with their ground state (60 atoms, 2×2×2 k-mesh, spin-polarised): 9.0 h on 32 vCPUs (AMD EPYC).", "Together these used 547 vCPU-hours."]}}